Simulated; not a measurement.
{"step": "CHNH* → HCN* + H*", "face": "ScSi(010)", "about": "Part of a network of reactions for the thermal atomic layer deposition of ScSi on itself. The slab was cut from the crystal at rev-vdW-DF2's lattice (a = 3.975, b = 9.870, c = 3.658 Å), and is 7.6 Å thick, with its lowest 50% of atoms held and Sc and Si outermost. In rev-vdW-DF2 it had the lowest surface energy of 26 endings of 9 low-index faces that aren't polar, each in its smallest cell, at chemical potentials midway between those of the film's equilibria with its two neighbouring solids. In rev-vdW-DF2's tests of this slab with Cl, CO and an adatom, a finer k-mesh than the energies' moved an energy of adsorption by up to 0.01 eV (0.6%), a wider cell (where the site was the same) by 0.007 eV (0.3%), and more held layers by 0.02 eV (1.1%), where the percentages are of those energies' mean size. Its low work function can bring the program's warning of density in the vacuum, but 7.5 Å more vacuum moved the energies of HN(CH₃)₂, CH₃ and Br by at most 0.001 eV (0.1% of their binding).", "method": "Plane-wave PAW DFT in our DFT code. rev-vdW-DF2 made the structures and vibrations, from starts that learned potentials proposed, and r²SCAN+rVV10, optB88-vdW and RPBE are single points on those structures. optB88-vdW is close kin to rev-vdW-DF2, so their agreement shows little, and RPBE has no dispersion, so it binds large fragments too weakly. A star marks what is adsorbed. Each fragment is alone in its cell on a clean face, where a film that grows is crowded and rough. Energies are electronic, with no zero-point energy unless they say so. The slab is Sc32Si32, with its lowest 32 atoms held, in a cell of 1.16 nm² by 25 Å, with a dipole correction. Its k-mesh is 2×2 shifted for structures and 3×3 for energies, which are extrapolated from a Gaussian smearing of 0.2 eV. Each energy had a search for lower electronic states. rev-vdW-DF2's also tested for a magnet, and the other methods have spin only where it found one. Wavenumbers are with the slab held still, so by the reduced mass the stretch of a bond to one of its atoms is too low, by up to about half where that atom is much the lighter. Reactants and products are each at their lowest found, and apart, from runs that aren't among those timed here. Atoms count as bonded within 1.22 times the sum of their covalent radii plus 0.1 Å, and hollows of different stacking aren't told apart.", "search": "The learned potential PET-MAD began 18 scans and 40 guesses with the bonds half made, and refined the lowest, which it also tried at 24 other places. Another learned potential climbed from 32 copies of the lowest tops. DFT tried 2 of the lowest paths, and a lower one may exist. Moves between sites and conformers are taken to be faster than the step. One calculator jumped between all these structures, which is the likely cause of any warning on its trajectory's energy.", "known_errors": ["Against 15 barriers of small molecules on Ru, Rh, Ir and NiAl, derived from measurements (three are those of functionals that match molecular beams, one of them RPBE), the mean absolute error was 0.41 eV (46% of the mean size) in rev-vdW-DF2, 0.50 (55%) in r²SCAN+rVV10, 0.35 (39%) in optB88-vdW and 0.16 (18%) in RPBE. On average rev-vdW-DF2 put the 7 from the gas 0.56 eV (77%) too low, the 5 splittings on the surface 0.29 eV (31%) too low and the 3 recombinations 0.28 eV (22%) too high. In rev-vdW-DF2, 29 differences between them of over 0.2 eV (0.87 on average) were 58% off, and 86% had the right sign. So rev-vdW-DF2 missed our pass mark (0.2 eV and 25%, with differences under 50% off and 85% right in sign). RPBE met it. Trends between faces are barely tested. No measured case had a halogen, a precursor or a large ligand, or was on Mo or a silicide.", "A random 162 steps were searched again on PET-MAD alone, about three times as hard and from another seed. In rev-vdW-DF2 its top was over 0.1 eV lower (about 14% of a typical barrier) in 24, and that much higher in 11. Only 10 of the lower ones were converged saddles that lead to the products, and those were at most 0.5 eV lower.", "As a test of the program alone, VASP made r²SCAN+rVV10 single points on the same structures for 1099 steps of smaller fragments without spin. Its barriers differed from our DFT code's by a mean 0.004 eV (0.6% of their mean size), and by at most 0.03."], "outcome": "The top is a saddle that was converged on DFT's forces, with a negative curvature along its mode. DFT relaxations from its two sides gave the structures before and after it. Those could stop at 0.05 eV/Å, so either may be a shelf and no true minimum.", "top_above_the_reactants_eV": {"rev-vdW-DF2": 1.48, "r²SCAN+rVV10": 1.61, "optB88-vdW": 1.45, "RPBE": 1.34, "range": "0.27 eV, 18% of their mean size (0.16 eV without RPBE)"}, "reaction_energy_eV": {"rev-vdW-DF2": 0.03, "r²SCAN+rVV10": 0.05, "optB88-vdW": -0.11, "RPBE": -0.19, "range": "0.24 eV, of values near zero (0.16 eV without RPBE)", "signs": "differ"}, "rates": {"about": "By transition-state theory, at kT/h over the highest in free energy of the top and the two sides, with no tunnelling, diffusion or count of equivalent paths. Where two fragments meet, a constant is per site, and is to be multiplied by both coverages. The adsorbate's atoms vibrate harmonically on a rigid slab, with imaginary modes and those under 50 cm⁻¹ raised to that, which understates the entropy of what is loosely bound.", "°C": [200, 300, 400], "forward": {"rev-vdW-DF2_zero_point_change_to_the_top_eV": -0.17, "rev-vdW-DF2_prefactor_over_the_top_at_300_°C_per_s": "1.4e+13", "log10_rate_constant_per_s": {"rev-vdW-DF2": [-0.8, 1.7, 3.4], "r²SCAN+rVV10": [-2.3, 0.5, 2.4], "optB88-vdW": [-0.5, 1.9, 3.7], "RPBE": [0.7, 2.9, 4.5], "range": [3.0, 2.4, 2.1], "range_without_RPBE": [1.8, 1.4, 1.3]}}, "backward": {"rev-vdW-DF2_zero_point_change_to_the_top_eV": -0.04, "rev-vdW-DF2_prefactor_over_the_top_at_300_°C_per_s": "8.7e+12", "log10_rate_constant_per_s": {"rev-vdW-DF2": [-2.1, 0.6, 2.4], "r²SCAN+rVV10": [-3.3, -0.4, 1.6], "optB88-vdW": [-3.2, -0.4, 1.7], "RPBE": [-3.0, -0.1, 1.9], "range": [1.2, 1.0, 0.8], "range_without_RPBE": [1.2, 1.0, 0.8]}}}, "in_rev-vdW-DF2": {"apart": {"CHNH*": "C to 2 Sc and 1 Si; N to 2 Sc", "HCN*": "C to 1 Sc; N to 2 Sc", "H*": "H to 2 Sc"}, "along_the_path": {"before": {"eV_against_the_top_on_the_structures_mesh": -1.2, "parting_N3–H4_Å": 1.02, "bonded": "C to 2 Sc; N to 1 Sc"}, "top": {"eV_against_the_top_on_the_structures_mesh": 0.0, "parting_N3–H4_Å": 1.4, "bonded": "C to 1 Sc; N to 2 Sc; H to 1 Sc"}, "after": {"eV_against_the_top_on_the_structures_mesh": -0.96, "parting_N3–H4_Å": 2.64, "bonded": "C to 1 Sc; N to 2 Sc; H to 2 Sc"}}, "at_the_top": {"bonds_to_the_slab_Å": {"C1–Sc(s)": [2.22], "N3–Sc(s)": [2.09, 2.33], "H4–Sc(s)": [2.02]}, "own_bonds_Å": {"C1–H2": 1.1, "C1–N3": 1.29}, "bader_charge_e": -1.19, "bader_charges_e": {"C1": 0.2, "H2": 0.02, "N3": -1.31, "H4": -0.1}, "work_function_eV": {"clean": 2.93, "with_it": 3.31}, "d_band_centre_of_the_bonded_atoms_when_clean_eV": 1.38, "largest_move_of_a_slab_atom_Å": 0.38, "wavenumbers_cm-1": "1179i 117 251 305 350 418 534 648 1041 1226 1447 2909", "structure_Å": "C1 0.00 0.00 2.35; H2 0.27 -0.30 3.38; N3 0.69 0.85 1.68; H4 2.04 0.62 1.38; Sc(s) -0.82 -0.26 0.30; Sc(s) 1.40 2.12 0.18"}}, "run_times": ["a search for a fragment's poses with the learned potential PET-MAD (68 atoms): 107 s on 16 vCPUs (Intel Xeon).", "a search for a step's saddles with the learned potential PET-MAD (68 atoms): 826 s on 16 vCPUs (Intel Xeon).", "rev-vdW-DF2 search for a saddle and its ends in our DFT code, with the learned potential PET-MAD choosing the steps, 2 runs (68 atoms): 258 to 418 s each on 16 vCPUs (AMD EPYC, Intel Xeon).", "rev-vdW-DF2 relaxation of a slab in our DFT code (64 atoms): 66 s on 16 vCPUs (Intel Xeon).", "rev-vdW-DF2 single point on a slab in our DFT code, with a search for lower electronic states, 3 runs (64 to 68 atoms): 26 to 422 s each on 16 vCPUs (AMD EPYC, Intel Xeon).", "r²SCAN+rVV10 single point on a slab in our DFT code, with a search for lower electronic states, 2 runs (64 to 68 atoms): 99 to 126 s each on 16 vCPUs (AMD EPYC).", "optB88-vdW single point on a slab in our DFT code, with a search for lower electronic states, 2 runs (64 to 68 atoms): 34 to 116 s each on 16 vCPUs (AMD EPYC, Intel Xeon).", "RPBE single point on a slab in our DFT code, with a search for lower electronic states, 2 runs (64 to 68 atoms): 31 to 48 s each on 16 vCPUs (AMD EPYC, Intel Xeon).", "searches for saddles and their ends with a learned potential, and not DFT (68 atoms): 20 s on one shared H100.", "rev-vdW-DF2 force constants of an adsorbate by finite differences in our DFT code (68 atoms): 398 s on 16 vCPUs (Intel Xeon)."]}